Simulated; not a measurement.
{"formula": "HfZnAl", "space_group": "P-6m2", "property": "orbital make-up of the electronic states", "method": {"name": "r²SCAN, with Löwdin's projections of the states", "program": "our DFT code", "known_error": "In our tests on 61 crystals, our DFT code and VASP agreed within 0.05 eV on a centre and 1 point on a share nine times in ten, but another choice of orbitals often changes a share by 10 to 60% of itself, and typically moves a centre by 0.1 eV, or by 0.3 for an early metal's d and 0.7 for a metal's p."}, "notes": ["Our DFT code projects the states on free atoms' orbitals, made orthogonal by Löwdin's method, and our own script averages over energy, so counts and shares are approximate.", "A shell's centre is the mean energy of the middle 80% of its filled states, over all its element's atoms, and its marks are the means around their 10% and 90% points. Its count includes its share of the bonds, so a formally empty shell has one too.", "In our tests against measurement (in arXiv:1505.05245 and arXiv:2007.11150), r²SCAN put the d states of Zn and Cd 1.6 to 3.2 eV too high.", "Energies are from the Fermi level, and states are counted down to −17 eV. A shell may have gaps between its marks, so its centre is a mean and needn't be a level. Weight in a distant band can pull a mark far out, and the centre too.", "Densities of states are of both spins, and are converged to about 5%, except beside narrow peaks and in dips. Those at the Fermi level are averaged over about 0.1 eV, so beside a steep edge they take in its tail.", "The rest of the states lies in shells that aren't named, such as most elements' outer s, or in no orbital, as between the atoms. Most metals' empty p shells aren't projected on, so their neighbours' counts and shares take in part of that weight.", "These states are calculated without spin–orbit coupling, which would split Hf 5d."], "caution": "The crystal's structure or ground state is in some doubt; see the notes after the results.", "values": {"filled_shells": {"Hf 5d": {"electrons_per_atom": 3.5, "centre_eV": -2.24, "lower_mark_eV": -6.0, "upper_mark_eV": -0.4}, "Zn 3d": {"electrons_per_atom": 9.9, "centre_eV": -7.71, "lower_mark_eV": -8.0, "upper_mark_eV": -7.4}, "Al 3p": {"electrons_per_atom": 2.7, "centre_eV": -3.29, "lower_mark_eV": -7.2, "upper_mark_eV": -1.2}}, "states_at_the_fermi_level_per_eV_per_atom": 0.31, "mean_states_per_eV_per_atom_in_ranges_from_the_fermi_level": {"−1.5 to 0 eV": 0.5, "−0.3 to 0 eV": 0.36, "0 to 0.3 eV": 0.28, "0 to 1.5 eV": 0.36}, "shares_at_the_fermi_level_percent": {"Hf 5d": 74, "Al 3p": 13, "Zn 3d": 2, "the rest": 12}, "states_at_the_fermi_level_per_eV_per_atom_of_its_element": {"Hf 5d": 0.68, "Zn 3d": 0.017, "Al 3p": 0.12}}, "structure": {"cell": {"a": 4.311, "c": 3.146}, "sites": [["Hf", "1a", 0, 0, 0], ["Zn", "1d", "1/3", "2/3", 0.5], ["Al", "1f", "2/3", "1/3", 0.5]], "relaxed_in": "r²SCAN", "starting_structure": "a calculated one from the Alexandria database"}, "ground_state": {"method": "r²SCAN", "program": "our DFT code", "energy_above_hull_meV_per_atom": 18, "magnetic_order": "none"}, "notes_on_the_results": {"notes": ["Within 1.5 eV of the Fermi level the density of states, per eV and atom and averaged over about 0.1 eV, is highest (0.73) at −1.15 eV. It stays above half of that from −2.98 to −0.12 eV, which reaches beyond those 1.5 eV. Within 1.5 eV of the Fermi level it is lowest (0.24) at +0.45 eV.", "The remaining notes are on the crystal's structure and ground state.", "The crystal lies 18 meV per atom above another structure of this formula, one from the Materials Project in space group Imma."]}, "run_times": {"this_property": ["Our DFT code, r²SCAN single point with density of states (3 atoms, 1,100 k-points, 6,804-point k-mesh for the density of states): 23 s on 4 vCPUs (AMD EPYC)."]}}